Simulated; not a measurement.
{"formula": "Eu2(CN2)Cl2", "space_group": "C2/m", "property": "electronic permittivity and Born charges", "method": {"name": "HSE06 perturbation theory, with the ions held, on the structure from r²SCAN, in its magnetic order", "program": "dft", "known_error": "In our tests of HSE06 on 15 magnetic insulators, beside four in which it gave no value or didn't finish, the electronic permittivity was typically 6% from the measured one, and no crystal's mean error was much over 10%, except in two compounds of Eu, whose values were 20 and 51% too high."}, "notes": ["The indices and the reflectance, at normal incidence, hold well below the gap and above the vibrations, and the polarisability is by Clausius and Mossotti's relation. A single permittivity is a mean over directions, and the single index and the reflectance follow from the mean electronic permittivity. The principal indices are listed lowest first, and the birefringence is their spread.", "Tensors have x along a and y in the plane of a and b, and a Born tensor is that of the atom at its site's listed position, with a row for each direction of the field.", "The structure's stability wasn't tested in HSE06.", "The remaining notes are on the crystal's structure and ground state.", "r²SCAN can make the volume of a compound of divalent Eu 5% too small.", "r²SCAN puts europium's filled 4f states too high, so the real gap may be much wider than r²SCAN's.", "r²SCAN can choose the wrong magnetic order, or give one to a crystal that really has none."], "caution": "Some of these results are doubtful; see the notes after them.", "values": {"electronic_permittivity": 3.39, "refractive_index": 1.84, "principal_refractive_indices": [1.757, 1.77, 1.986], "birefringence": 0.23, "reflectance_below_the_gap": 0.088, "electronic_polarisability_Å3_per_formula_unit": 15.2, "electronic_permittivity_tensor": [[3.9, 0, -0.19], [0, 3.09, 0], [-0.19, 0, 3.18]], "born_charges_e": [{"site": "Eu", "mean": 2.53, "tensor": [[2.68, 0, 0.03], [0, 2.47, 0], [-0.03, 0, 2.44]]}, {"site": "C", "mean": 1.75, "tensor": [[4.89, 0, -1.53], [0, -0.09, 0], [-1.26, 0, 0.44]]}, {"site": "N", "mean": -2.16, "tensor": [[-3.74, 0, 0.7], [0, -1.34, 0], [0.64, 0, -1.42]]}, {"site": "Cl", "mean": -1.24, "tensor": [[-1.39, 0, 0.03], [0, -1.08, 0], [0.03, 0, -1.24]]}]}, "structure": {"cell": {"a": 9.626, "b": 4.192, "c": 7.188, "beta": 98.31}, "sites": [["Eu", "4i", 0.3185, 0, 0.23], ["C", "2a", 0, 0, 0], ["N", "4i", 0.1158, 0, 0.9466], ["Cl", "4i", 0.3714, 0, 0.6501]], "relaxed_in": "r²SCAN", "starting_structure": "a measured one from the Crystallography Open Database"}, "ground_state": {"method": "r²SCAN", "program": "dft", "energy_above_hull_meV_per_atom": 0, "magnetic_order": "ferromagnetic"}, "notes_on_the_results": {"notes": ["Where the gap without exact exchange is narrow or closed, as it is here, HSE06's electronic permittivity can be far off."]}, "run_times": {"this_property": ["HSE06 single point (7 atoms, 60 k-points, spin-polarised): 21 s on 16 vCPUs (AMD EPYC).", "HSE06 DFPT permittivity and Born charges with their ground state (7 atoms, 60 k-points, further k-points of its own for the field's response, spin-polarised): 1.8 min on 32 vCPUs (AMD EPYC).", "Together these used 64 vCPU-minutes."]}}